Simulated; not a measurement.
{"formula": "IrPdZnSn", "space_group": "I-4m2", "property": "orbital make-up of the electronic states", "method": {"name": "r²SCAN, with Löwdin's projections of the states", "program": "our DFT code", "known_error": "In our tests on 61 crystals, our DFT code and VASP agreed within 0.05 eV on a centre and 1 point on a share nine times in ten, but another choice of orbitals often changes a share by 10 to 60% of itself, and typically moves a centre by 0.1 eV, or by 0.3 for an early metal's d and 0.7 for a metal's p."}, "notes": ["Our DFT code projects the states on free atoms' orbitals, made orthogonal by Löwdin's method, and our own script averages over energy, so counts and shares are approximate.", "A shell's centre is the mean energy of the middle 80% of its filled states, over all its element's atoms, and its marks are the means around their 10% and 90% points. Its count includes its share of the bonds, so a formally empty shell has one too.", "In our tests against measurement (in arXiv:1505.05245 and arXiv:2007.11150), r²SCAN put the d states of Zn and Cd 1.6 to 3.2 eV too high.", "Energies are from the Fermi level, and states are counted down to −12 eV, or −17 for Zn 3d, Sn 5s and Sn 5p. A shell may have gaps between its marks, so its centre is a mean and needn't be a level. Weight in a distant band can pull a mark far out, and the centre too.", "Densities of states are of both spins, and are converged to about 5%, except beside narrow peaks and in dips. Those at the Fermi level are averaged over about 0.1 eV, so beside a steep edge they take in its tail.", "The rest of the states lies in shells that aren't named, such as most elements' outer s, or in no orbital, as between the atoms. Most metals' empty p shells aren't projected on, so their neighbours' counts and shares take in part of that weight.", "These states are calculated without spin–orbit coupling, which would split Ir 5d and Sn 5p."], "structure": {"cell": {"a": 4.158, "c": 7.194}, "sites": [["Ir", "2a", 0, 0, 0], ["Pd", "2b", 0, 0, 0.5], ["Zn", "2c", 0, 0.5, 0.25], ["Sn", "2d", 0, 0.5, 0.75]], "relaxed_in": "r²SCAN", "starting_structure": "a calculated one from the Alexandria database"}, "values": {"filled_shells": {"Ir 5d": {"electrons_per_atom": 8.4, "centre_eV": -2.91, "lower_mark_eV": -5.6, "upper_mark_eV": -1.4}, "Pd 4d": {"electrons_per_atom": 9.4, "centre_eV": -3.85, "lower_mark_eV": -5.9, "upper_mark_eV": -2.1}, "Zn 3d": {"electrons_per_atom": 10.0, "centre_eV": -7.89, "lower_mark_eV": -8.1, "upper_mark_eV": -7.2}, "Sn 5s": {"electrons_per_atom": 1.4, "centre_eV": -9.0, "lower_mark_eV": -10.8, "upper_mark_eV": -3.5}, "Sn 5p": {"electrons_per_atom": 2.9, "centre_eV": -4.85, "lower_mark_eV": -7.8, "upper_mark_eV": -1.3}}, "states_at_the_fermi_level_per_eV_per_atom": 0.31, "mean_states_per_eV_per_atom_in_ranges_from_the_fermi_level": {"−1.5 to 0 eV": 0.31, "−0.3 to 0 eV": 0.27, "0 to 0.3 eV": 0.39, "0 to 1.5 eV": 0.39}, "shares_at_the_fermi_level_percent": {"Ir 5d": 34, "Sn 5p": 25, "Pd 4d": 18, "Sn 5s": 4, "Zn 3d": 1, "the rest": 18}, "states_at_the_fermi_level_per_eV_per_atom_of_its_element": {"Ir 5d": 0.41, "Pd 4d": 0.22, "Zn 3d": 0.008, "Sn 5s": 0.054, "Sn 5p": 0.3}}, "ground_state": {"method": "r²SCAN", "program": "our DFT code", "energy_above_hull_meV_per_atom": 111, "magnetic_order": "none"}, "notes_on_the_results": {"notes": ["Within 1.5 eV of the Fermi level the density of states, per eV and atom and averaged over about 0.1 eV, is highest (0.58) at +0.50 eV. It stays above half of that from −0.08 to +1.28 eV. Within 1.5 eV of the Fermi level it is lowest (0.20) at the upper end of that range."]}, "run_times": {"this_property": ["Our DFT code, r²SCAN single point with density of states (4 atoms, 10×10×10 k-mesh, 18×18×18 k-mesh for the density of states): 71 s on 4 vCPUs (Intel Xeon)."]}}